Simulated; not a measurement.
{"formula": "BiGa(SeO3)3", "space_group": "P2_12_12_1", "property": "effective masses", "method": {"name": "r²SCAN without spin–orbit coupling or phonons, as the bare bands' conductivity masses, averaged over each edge's carriers at 300 K", "program": "The DFT code and BoltzTraP2 26.3.1"}, "notes": ["A carrier's mass is the harmonic mean over directions.", "The distance to the next band is the least at one k-point, among the states within 0.1 eV of the edge.", "Spin–orbit coupling on its heavy atoms can change the masses markedly.", "Coordinates of k are in the reciprocal axes of the conventional cell.", "The remaining notes are on the crystal's structure and ground state.", "With spin–orbit coupling a gap in r²SCAN is usually too narrow, so it needn't be nearer the real one than the gap without."], "caution": "Some of these results are doubtful; see the notes after them.", "structure": {"cell": {"a": 7.531, "b": 8.63, "c": 12.791}, "sites": [["Bi", "4a", 0.2148, 0.209, 0.0314], ["Ga", "4a", 0.2515, 0.2256, 0.3294], ["Se", "4a", 0.0668, 0.4472, 0.8215], ["Se", "4a", 0.0756, 0.9021, 0.2777], ["Se", "4a", 0.0894, 0.4018, 0.5425], ["O", "4a", 0.039, 0.6414, 0.8264], ["O", "4a", 0.0436, 0.3976, 0.9523], ["O", "4a", 0.0552, 0.08, 0.3336], ["O", "4a", 0.084, 0.6021, 0.5474], ["O", "4a", 0.1189, 0.3784, 0.4126], ["O", "4a", 0.136, 0.8842, 0.9481], ["O", "4a", 0.141, 0.3414, 0.2063], ["O", "4a", 0.1459, 0.9006, 0.7135], ["O", "4a", 0.1689, 0.7898, 0.373]], "relaxed_in": "r²SCAN", "starting_structure": "a calculated one from the Open Quantum Materials Database"}, "values": {"electron_mass_mₑ": 3.3, "electron_masses_by_direction_mₑ": {"along b": 2.1, "along c": 3.0, "along a": 8.6}, "electron_density_of_states_mass_mₑ": 5.6, "effective_density_of_conduction_states_at_300_K_per_cm3": 3.3e+20, "conduction_bottom_at": "Γ", "distance_to_the_next_conduction_band_eV": 0.0, "hole_mass_mₑ": 6.7, "hole_masses_by_direction_mₑ": {"along a": 5.3, "along c": 7.7, "along b": 7.9}, "hole_density_of_states_mass_mₑ": 6.6, "effective_density_of_valence_states_at_300_K_per_cm3": 4.3e+20, "valence_top_at": "Γ", "distance_to_the_next_valence_band_eV": 0.0}, "ground_state": {"method": "r²SCAN", "program": "dft", "energy_above_hull_meV_per_atom": 0, "magnetic_order": "none"}, "notes_on_the_results": {"notes": ["With spin–orbit coupling the conduction bottom is at a point near k = (0, 0.25, 0), so the electrons' masses may differ from these.", "The remaining notes are on the crystal's structure and ground state.", "The ground state's band edges weren't searched for again with spin–orbit coupling, so its gap with that may be too wide.", "Without spin–orbit coupling, a wide gap in r²SCAN of an oxide of Bi is typically within about 10% of the measured edge of absorption."], "on_the_method": {"known_error": "We have no test on bands as narrow as its electrons' and holes', whose masses depend strongly on the functional, and whose real carriers often hop as small polarons."}}, "run_times": {"this_property": ["r²SCAN single point with band energies, 7 runs (56 atoms, 18 k-points): from 50 s (bands at 1 k-point) to 5.5 min (bands at 320 k-points) on 16 vCPUs, summing to 20 min.", "BoltzTraP2, band interpolation and Boltzmann transport (56 atoms, 15 bands, 488 irreducible k-points): 12 s on 4 vCPUs (AMD EPYC).", "Together these used 5.4 vCPU-hours."]}}